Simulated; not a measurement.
{"formula": "CaO2", "space_group": "Cmcm", "property": "effective masses", "method": {"name": "r²SCAN without spin–orbit coupling or phonons, as the bare bands' conductivity masses, averaged over each edge's carriers at 300 K", "program": "The DFT code and BoltzTraP2 26.3.1", "known_error": "In our tests against HSE06 with spin–orbit coupling, r²SCAN's mean masses were 8% off for the electrons of 12 semiconductors and 13% off for the holes of nine, which were mostly too light."}, "notes": ["A carrier's mass is the harmonic mean over directions.", "The distance to the next band is the least at one k-point, among the states within 0.1 eV of the edge.", "Coordinates of k are in the reciprocal axes of the conventional cell.", "The remaining notes are on the crystal's structure and ground state.", "The gap in r²SCAN is typically 20 to 30% too narrow, by our tests."], "structure": {"cell": {"a": 4.482, "b": 8.211, "c": 4.558}, "sites": [["Ca", "4c", 0, 0.1474, 0.25], ["O", "8g", 0.1673, 0.8715, 0.25]], "relaxed_in": "r²SCAN", "starting_structure": "a guess, made by putting other elements into another crystal's structure, and relaxing or resizing it with learned potentials"}, "values": {"electron_mass_mₑ": 0.92, "electron_masses_by_direction_mₑ": {"along a": 0.45, "along b": 1.8, "along c": 2.1}, "electron_density_of_states_mass_mₑ": 1.8, "effective_density_of_conduction_states_at_300_K_per_cm3": 6.1e+19, "conduction_bottom_at": "near k = (0.5, 0, 0)", "distance_to_the_next_conduction_band_eV": 0.82, "hole_mass_mₑ": 1.6, "hole_masses_by_direction_mₑ": {"along c": 1.3, "along b": 1.5, "along a": 2.3}, "hole_density_of_states_mass_mₑ": 3.1, "effective_density_of_valence_states_at_300_K_per_cm3": 1.4e+20, "valence_top_at": "zone-boundary point k = (0, 0, 0.5)", "distance_to_the_next_valence_band_eV": 0.0}, "ground_state": {"method": "r²SCAN", "program": "dft", "energy_above_hull_meV_per_atom": 68, "magnetic_order": "none"}, "notes_on_the_results": {"notes": ["Two bands meet at the valence top, to within 5 meV.", "The remaining notes are on the crystal's structure and ground state.", "The crystal lies 68 meV per atom above another structure of this formula, one from OQMD in space group C2/c."]}, "run_times": {"this_property": ["r²SCAN single point with band energies, 6 runs (6 atoms, 5×5×5 k-mesh): from 6 s (bands at 2 k-points) to 10 s (bands at 117 k-points) on 4 vCPUs (AMD EPYC), summing to 49 s.", "BoltzTraP2, band interpolation and Boltzmann transport (6 atoms, 3 bands, 616 irreducible k-points): 8 s on 4 vCPUs (AMD EPYC).", "Together these used 3.8 vCPU-minutes."]}}